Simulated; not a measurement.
{"formula": "YOF", "space_group": "Pnma", "property": "thermal expansion", "method": {"name": "the quasi-harmonic approximation to first order (Grüneisen's relation), by finite displacements in r²SCAN", "program": "The DFT code for the forces and stresses, with our own scripts for the phonons and their sums", "known_error": "In our test of r²SCAN on 31 insulators without moments, mostly simple and all bonded in three dimensions, the mean coefficient near 300 K was typically 9% from the measured one, and nine in ten were within 20%, while the seven whose axes were compared, all uniaxial, were typically 1 × 10⁻⁶/K off along an axis and 4 at worst, which a crystal that expands more may exceed."}, "notes": ["The phonons are frozen waves at 2 special wavevectors, in supercells of up to 48 atoms, with the crystal pulled and pushed by up to 0.8%.", "The modes and the stiffness are kept as at 0 K, so above 300 K a real crystal's coefficient usually rises further than these do.", "The full quasi-harmonic approximation, which lets the crystal soften as it swells and here, as a simplification, takes each frequency as a straight line in the strain, tends to overshoot in insulators.", "The listed modes are at the volume of 0 K, and their Grüneisen parameters are for pressure from all sides. A single mode's is less sure than a group's, above all at a low frequency.", "Left out are defects, melting and other changes of phase, and any anharmonicity beyond the modes' shift with strain.", "A mean coefficient is over the directions, and at one temperature unless a range is named. The bulk moduli are Reuss's bound. Those at 0 and 300 K are the static lattice's at those temperatures' volumes, so they have only the softening that comes from swelling. The modes are grouped by frequency, and their Grüneisen parameters are weighted by heat capacity. Those, the thermal pressures and any compliances are at the volume of 0 K with zero-point motion, and the mean coefficient is the thermal pressure over three times the modulus there.", "Wavevectors q are in the reciprocal axes of the conventional cell.", "The remaining notes are on the crystal's structure and ground state.", "The gap in r²SCAN is typically 20 to 30% too narrow, by our tests."], "caution": "Some of these results are doubtful; see the notes after them.", "values": {"mean_linear_expansion_at_300_K_1e-6_per_K": 8.9, "expansion_by_axis_at_300_K_1e-6_per_K": {"a": 10.0, "b": 17.0, "c": -0.4}, "thermal_pressure_by_axis_at_300_K_MPa_per_K": {"a": 3.4, "b": 4.3, "c": 2.6}, "compliances_at_0_K_per_TPa": {"S11": 5.76, "S22": 6.82, "S33": 8.32, "S12": -0.97, "S13": -2.1, "S23": -3.44}, "mean_linear_expansion_by_temperature_1e-6_per_K": {"100 K": 3.3, "200 K": 7.2, "300 K": 8.9, "400 K": 9.6, "500 K": 10.0, "700 K": 10.3, "1000 K": 10.5, "1300 K": null}, "mean_linear_expansion_from_300_to_1000_K_1e-6_per_K": 10.1, "fully_quasi_harmonic_expansion_at_300_K_1e-6_per_K": 9.3, "mean_gruneisen_parameter_at_300_K": 1.36, "mean_frequency_by_third_of_the_modes_cm-1": {"lowest": 144, "middle": 276, "highest": 468}, "gruneisen_parameter_by_third_of_the_modes": {"lowest": 0.8, "middle": 2.1, "highest": 1.2}, "part_of_mean_expansion_by_third_of_the_modes_1e-6_per_K": {"lowest": 1.9, "middle": 4.9, "highest": 2.1}, "thermal_pressure_at_300_K_MPa_per_K": 3.4, "zero_point_swelling_percent_of_volume": 0.71, "volume_at_300_K_Å3_per_atom": 13.88, "density_at_300_K_g_per_cm3": 4.94, "static_bulk_modulus_GPa": 130, "bulk_modulus_at_0_K_GPa": 127, "bulk_modulus_at_300_K_GPa": 125, "heat_capacity_at_constant_pressure_at_300_K_J_per_K_mol_atoms": 20.9, "specific_heat_at_300_K_J_per_g_K": 0.507, "calculated_wavevectors": [{"at": "q = (0, 0, 1/4)", "percent_of_zone": 50.0, "modes_as_cm-1_and_gruneisen_parameter": [[66, 0.6], [83, 0.4], [95, -0.4], [103, 0.9], [110, 0.6], [122, -0.3], [130, 1.0], [137, 0.4], [157, 1.0], [187, 0.46], [199, 1.2], [207, 0.97], [214, 4.02], [217, 3.92], [231, 1.82], [244, 1.31], [255, 2.23], [258, 1.12], [274, 2.92], [275, 1.32], [278, 2.8], [319, 2.32], [330, 2.15], [334, 2.28], [363, 1.08], [367, 1.08], [389, 1.2], [407, 1.51], [468, 0.94], [468, 0.94], [470, 1.09], [488, 0.93], [548, 1.24], [576, 1.2], [591, 1.17], [618, 1.17]]}, {"at": "q = (0, 1/2, 1/4)", "percent_of_zone": 50.0, "modes_as_cm-1_and_gruneisen_parameter": [[118, -0.4], [118, -0.4], [131, -0.1], [131, -0.1], [154, 1.6], [154, 1.6], [165, 1.4], [165, 1.4], [176, 1.53], [176, 1.53], [192, 1.78], [192, 1.78], [243, 2.25], [243, 2.25], [262, 1.7], [262, 1.7], [272, 1.72], [272, 1.72], [280, 1.56], [280, 1.56], [310, 2.05], [310, 2.05], [331, 2.32], [331, 2.32], [364, 1.47], [364, 1.47], [377, 1.57], [377, 1.57], [410, 1.11], [410, 1.11], [419, 1.29], [419, 1.29], [580, 1.02], [580, 1.02], [587, 1.0], [587, 1.0]]}]}, "measured": ["Measured on YOF (phase not stated): density 5.18 g/cm³.", "Measured on YOF (rhombohedral, R-3m): density 5.23 g/cm³ (powder, X-ray density, X-ray diffraction).", "Measured on YOF (R-3m): volume 13.10 Å³/atom (diffraction)."], "structure": {"cell": {"a": 10.961, "b": 3.697, "c": 4.064}, "sites": [["Y", "4c", 0.1014, 0.25, 0.2467], ["O", "4c", 0.0165, 0.25, 0.7449], ["F", "4c", 0.2736, 0.25, 0.5884]], "relaxed_in": "r²SCAN", "starting_structure": "a calculated one from the Alexandria database"}, "ground_state": {"method": "r²SCAN", "program": "dft", "energy_above_hull_meV_per_atom": 19, "magnetic_order": "none"}, "notes_on_the_results": {"notes": ["As a check, a set that samples the zone more coarsely (one special wavevector, in a supercell of 48 atoms) gives a mean coefficient of 9.0 × 10⁻⁶/K and a mean Grüneisen parameter of 1.38, both at 300 K. Along an axis the two sets' coefficients differ by up to 1.8 × 10⁻⁶/K. Both sets were chosen by the learned potentials PET-OMAD and PET-MAD, which give 12.3 and 8.3 × 10⁻⁶/K for the mean coefficient at 300 K, on structures that the potentials relaxed and DFT didn't.", "By 1300 K its length along an axis has changed by over 1.7%, beyond which this first-order theory isn't trusted. At face value, and if the crystal stays solid, its mean coefficient is 10.6 × 10⁻⁶/K at 1300 K, which isn't counted as a result.", "In the coarser set of wavevectors, the Grüneisen parameters of the groups of modes differ by up to 0.25, and their mean frequencies by up to 8%.", "Modes with a negative Grüneisen parameter cancel 2% of what the rest adds to the mean coefficient. In the coarser set that share is 1%.", "In DFT the crystal has no imaginary mode at the wavevectors that were calculated for these numbers, near the volume that zero-point motion gives it. It is stable throughout the zone in the learned potentials PET-OMAD, PET-MAD and PET-OMat, on structures that the potentials relaxed and DFT didn't.", "A separate calculation of its harmonic spectrum, by frozen waves, found no imaginary mode at its own wavevectors.", "The remaining notes are on the crystal's structure and ground state.", "The crystal lies 19 meV per atom above another structure of this formula, a measured one (COD 2106385) in space group R-3m."]}, "run_times": {"this_property": ["The learned potential PET-OMAD, relaxation, and quasi-harmonic phonons in supercells (12-atom unit cell): 91 s on 4 vCPUs (Intel Xeon).", "The learned potential PET-MAD, relaxation, and quasi-harmonic phonons in supercells (12-atom unit cell): 1.9 min on 4 vCPUs (Intel Xeon).", "The learned potential PET-OMat, relaxation, and quasi-harmonic phonons in supercells (12-atom unit cell): 1.7 min on 4 vCPUs (Intel Xeon).", "r²SCAN single point, 28 runs (12 atoms, 168 k-points): 13 to 25 s each on 4 vCPUs (Intel Xeon), summing to 7.3 min.", "r²SCAN single point, 30 runs (48 atoms, 18 k-points): 9 to 42 s each on 16 vCPUs, summing to 11 min.", "r²SCAN single point, 66 runs (48 atoms): from 38 s (16 k-points) to 4.1 min (18 k-points) on 4 vCPUs (Intel Xeon), summing to 2.5 h.", "Together these used 14 vCPU-hours."]}}